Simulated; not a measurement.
{"series": "Core levels after adsorption of the hydrides of C, N, O and F on amorphous HfO₂ with 6.7 OH per nm²", "what_changes": "the element", "about": "These values are gathered from the members' own records, and the series may have further members that aren't given here. A pair of members is compared in the methods that have both. The methods disagree on it if two put it in opposite orders, each by more than any stated margin, and it's otherwise too close to tell if one is within that margin. Signs are counted likewise. A percentage is null where the mean size is within the margin. Agreement between methods doesn't show that they're right.", "quantities": [{"quantity": "shift of the named atom's line from the free molecule's, in eV", "methods_and_checks": ["Plane-wave PAW DFT in VASP 6.6.1, as the difference of total energies with and without a core hole, corrected on a surface for the hole's periodic images. Each functional takes the same structure, which r²SCAN+rVV10 in our DFT code relaxed, mostly from a learned potential's proposal. Each element's binding energies are tied to one measured line, so the functionals' agreement on their size shows little, and it's their changes between members that test them. The runs have a frozen core, and on our test molecules r²SCAN's 2p shifts of Al, Si, P and S were on average 6 to 7% larger than all-electron PySCF's, by up to 0.6 eV, and some metals' were off by as large a share or more. A small shift whose initial- and final-state parts nearly cancel can be off by a larger one. A member with unlike atoms of an element gives the sort that its note names. Unless the quantity names an element, that atom can be of another element from one member to the next, as the one that binds comes first. Outside metals each face has its own zero, its vacuum level, so a change of binding energy between faces includes that of their potentials, and spectra wouldn't show it as it stands. Members can differ in their site and coverage, and their own records have the known errors."], "members": [{"member": "NH3", "note": "1s of N in NH3, bonded to 3 H, and to Hf of the surface; counted from free NH3's N bonded to 3 H; its sort is unchecked against measurements", "r²SCAN": -0.34, "HSE06": -0.29, "PBEsol": -0.46}, {"member": "H2O", "note": "1s of O in H2O, bonded to 2 H, and to Hf of the surface; counted from free H2O's O bonded to 2 H; its sort is unchecked against measurements", "r²SCAN": -2.04, "HSE06": -2.01, "PBEsol": -2.14}, {"member": "HF", "note": "1s of F in HF, bonded to H; counted from free HF's F bonded to H; its own record has a doubt; its sort is unchecked against measurements", "r²SCAN": -5.05, "HSE06": -5.12, "PBEsol": -5.03}], "agreement": {"margin": 0.1, "all methods": {"on_each_member's_sign": {"agree": 3, "disagree": 0}, "on_each_pair's_order": {"agree": 3, "disagree": 0}}, "HSE06 against r²SCAN": {"on_each_member's_sign": {"agree": 3, "disagree": 0}, "on_each_pair's_order": {"agree": 3, "disagree": 0}, "mean_difference": 0.00333, "mean_absolute_difference_as_percent_of_the_mean_size": 2.0, "mean_absolute_difference_in_changes_between_members_as_percent_of_their_mean_size": 2.5}, "PBEsol against r²SCAN": {"on_each_member's_sign": {"agree": 3, "disagree": 0}, "on_each_pair's_order": {"agree": 3, "disagree": 0}, "mean_difference": -0.0667, "mean_absolute_difference_as_percent_of_the_mean_size": 3.2, "mean_absolute_difference_in_changes_between_members_as_percent_of_their_mean_size": 3.0}}}, {"quantity": "shift from the substrate's own line, of a surface atom that the species has changed, in eV", "methods_and_checks": ["Plane-wave PAW DFT in VASP 6.6.1, as the difference of total energies with and without a core hole, corrected on a surface for the hole's periodic images. Each functional takes the same structure, which r²SCAN+rVV10 in our DFT code relaxed, mostly from a learned potential's proposal. Each element's binding energies are tied to one measured line, so the functionals' agreement on their size shows little, and it's their changes between members that test them. The runs have a frozen core, and on our test molecules r²SCAN's 2p shifts of Al, Si, P and S were on average 6 to 7% larger than all-electron PySCF's, by up to 0.6 eV, and some metals' were off by as large a share or more. A small shift whose initial- and final-state parts nearly cancel can be off by a larger one. A member with unlike atoms of an element gives the sort that its note names. Unless the quantity names an element, that atom can be of another element from one member to the next, as the one that binds comes first. Outside metals each face has its own zero, its vacuum level, so a change of binding energy between faces includes that of their potentials, and spectra wouldn't show it as it stands. Members can differ in their site and coverage, and their own records have the known errors."], "members": [{"member": "NH3", "note": "4f7/2 of surface Hf bonded to 6 O, and to N of the species; its sort is unchecked against measurements", "r²SCAN": 0.24, "HSE06": 0.25, "PBEsol": 0.22}, {"member": "H2O", "note": "4f7/2 of surface Hf bonded to 6 O, and to O of the species; its sort is unchecked against measurements", "r²SCAN": 0.38, "HSE06": 0.4, "PBEsol": 0.34}, {"member": "HF", "note": "1s of surface O bonded to 2 H and Hf; its own record has a doubt; its sort is unchecked against measurements", "r²SCAN": 1.69, "HSE06": 1.66, "PBEsol": 1.52}], "agreement": {"margin": 0.1, "all methods": {"on_each_member's_sign": {"agree": 3, "disagree": 0}, "on_each_pair's_order": {"agree": 3, "disagree": 0}}, "HSE06 against r²SCAN": {"on_each_member's_sign": {"agree": 3, "disagree": 0}, "on_each_pair's_order": {"agree": 3, "disagree": 0}, "mean_difference": 0.0, "mean_absolute_difference_as_percent_of_the_mean_size": 2.6, "mean_absolute_difference_in_changes_between_members_as_percent_of_their_mean_size": 3.4}, "PBEsol against r²SCAN": {"on_each_member's_sign": {"agree": 3, "disagree": 0}, "on_each_pair's_order": {"agree": 3, "disagree": 0}, "mean_difference": -0.0767, "mean_absolute_difference_as_percent_of_the_mean_size": 10.0, "mean_absolute_difference_in_changes_between_members_as_percent_of_their_mean_size": 10.3}}}]}